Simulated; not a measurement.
{"formula": "TbN", "space_group": "Fm-3m", "property": "relaxed structure and ground state", "method": {"name": "r²SCAN", "program": "VASP 6.6.1", "in_general": "The crystal is relaxed with density functional theory in VASP, a plane-wave PAW code, using r²SCAN, a meta-GGA functional, with spin. DFT starts from a learned potential's guess (PET-MAD or PET-OMat) where that lies near the starting structure, and from the starting structure too where the guess goes far. A few collinear magnetic orders are tried wherever a moment survives, and the relaxation keeps the starting symmetry unless such an order lowers it. All this is at 0 K, for perfectly ordered crystals, without zero-point energy, spin–orbit coupling, a Hubbard U or long-range dispersion forces. VASP gives the energies, forces and stresses, and our own optimiser moves the atoms and the cell, with the stress corrected for the finite cutoff.", "caveats": ["Holding 4f in the core leaves false steps in formation energy. Beyond La's own error against measurement, our sesquioxides in plain r²SCAN are bound too weakly by 0.4 eV for each Pr, 0.2 for Nd and 0.1 for Sm, Gd or Lu, and too strongly by 0.1 for Tb to Er and 0.25 for Tm.", "The steps are smaller in halides and alloys. The energy above competing phases mostly cancels these steps. A frozen 4f shell overstates the lanthanides' contraction. In our r²SCAN tests against measured cells, insulators' volumes were typically 2% too large with Pr or Nd and 1 to 2% too small with Dy to Tm, against 0.5% too large with Y, La or Lu.", "Our PAW files hold the 4f electrons of Tb in the core, as those of a trivalent ion, so its 4f moments and levels are left out unless a method treats that shell by name."]}, "notes": ["Tb is calculated as trivalent, with its 4f electrons held in the core, so their moment and levels are left out.", "Holding 4f in the core leaves false steps in formation energy. Beyond La's own error against measurement, our sesquioxides in plain r²SCAN are bound too weakly by 0.4 eV for each Pr, 0.2 for Nd and 0.1 for Sm, Gd or Lu, and too strongly by 0.1 for Tb to Er and 0.25 for Tm. The steps are smaller in halides and alloys. The energy above competing phases mostly cancels these steps. A frozen 4f shell overstates the lanthanides' contraction. In our r²SCAN tests against measured cells, insulators' volumes were typically 2% too large with Pr or Nd and 1 to 2% too small with Dy to Tm, against 0.5% too large with Y, La or Lu."], "values": {"volume_Å3_per_atom": 14.97, "density_g_per_cm3": 9.59, "band_gap_eV": 0.36, "least_direct_gap_eV": 0.67, "magnetic_order_without_4f_moments": "none"}, "structure": {"cell": {"a": 4.929}, "sites": [["Tb", "4a", 0, 0, 0], ["N", "4b", 0.5, 0.5, 0.5]], "relaxed_in": "r²SCAN", "starting_structure": "a measured one from the Crystallography Open Database", "before_relaxation": {"space_group": "Fm-3m", "cell": {"a": 4.933}, "sites": [["Tb", "4a", 0, 0, 0], ["N", "4b", 0.5, 0.5, 0.5]]}}, "measured": ["Measured at an unlisted temperature: a = 4.933 Å (Wyckoff, Crystal Structures, volume 1, 1963; COD 9008735). The relaxed volume is 0.2% smaller."], "notes_on_the_results": {"notes": ["Relaxed TbN: space group Fm-3m, 2 atoms in the primitive cell, 14.97 Å³ per atom, 9.59 g/cm³", "Neighbours: Tb has 6 N at 2.46 Å and 12 Tb at 3.49 Å [TbN₆ octahedron]. N has 6 Tb at 2.46 Å.", "Formation energy: −1.942 eV per atom, from hcp Tb (space group P6_3/mmc; taken without spin, though weak 5d moments would lower it by about 20 meV per atom) and N₂ molecules.", "Magnetism: no moments survive from a start with parallel spins. Tb's 4f moment is left out, since its 4f electrons are held in the core.", "Band gap (r²SCAN): 0.36 eV, indirect, from Γ to X. The least direct gap is 0.67 eV, at X."]}, "run_times": {"this_calculation": ["VASP, r²SCAN single point, 3 runs (2 atoms): from 18 s (12×12×12 k-mesh) to 23 s (6×6×6 k-mesh, spin-polarised, light settings) on 4 vCPUs, summing to 61 s.", "The learned potential PET-OMat, finite-difference Hessian to precondition DFT's relaxation (2 atoms): 9 s on 4 vCPUs (Intel Xeon).", "VASP, r²SCAN relaxation (2 atoms, 7×7×7 k-mesh, 2 steps): 31 s on 4 vCPUs (AMD EPYC).", "VASP, r²SCAN single point with band energies (2 atoms, 9×9×9 k-mesh, bands at 146 k-points): 25 s on 4 vCPUs (Intel Xeon).", "Together these used 8.4 vCPU-minutes."]}}